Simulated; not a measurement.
{"formula": "ZrTiIn2", "space_group": "P4/mmm", "property": "optical response and colour of a metal", "method": {"name": "r²SCAN", "program": "dft", "known_error": "In our tests on 21 metals, its reflectance near 633 nm missed the measured one by 4 percentage points in the median, but by 19 to 28 in copper, TiN and AuAl₂, and in an earlier test by 38 in VN."}, "notes": ["The spectrum is that of independent particles, without local fields or spin–orbit coupling. The free electrons' damping isn't calculated, but taken as 0.1 eV. The transitions between bands are smeared by 0.1 eV, and their lifetimes, which would smooth peaks and dips, are left out.", "A reflectance is a flat surface's at normal incidence, and the colour is that of its mirror reflection in daylight. They and ε are means over polarisations. The film is free-standing and has that mean ε, and the sunlight is AM1.5G. The sphere is far smaller than the wavelength, and a value for a range is a mean over photon energy.", "These are the figures of the magnetic order that is given, and can change much with that order. The plasma energy and colour can be far off if the moments are false. Its magnetic order, with its orbitals, has less symmetry than the structure, and so adds to any difference between polarisations. Domains, or warmth, would average that part out.", "The lowest plasmon is taken as the first energy at which ε₁ rises through zero with an ε₂ under 2, or under 5 if that zero is sharp. The strongest peak of energy loss can lie far higher. Over 8 eV ε₁ often grazes zero, so the plasmon can be many eV wide, and another zero could have counted. Its energy hasn't been tested against measurement.", "The remaining notes are on the crystal's structure and ground state.", "r²SCAN can give a metal moments that are too large, or that the real one lacks, and can choose the wrong order."], "caution": "The crystal's structure or ground state is in some doubt; see the notes after the results.", "structure": {"cell": {"a": 4.329, "c": 4.41}, "sites": [["Zr", "1a", 0, 0, 0], ["Ti", "1c", 0.5, 0.5, 0], ["In", "2e", 0, 0.5, 0.5]], "relaxed_in": "r²SCAN", "starting_structure": "a calculated one from the Alexandria database"}, "values": {"unscreened_plasma_energy_of_free_electrons_eV": 3.24, "polarisation_of_plasmon_and_onset": "across c", "lowest_plasmon_eV": 13.84, "interband_onset_eV": null, "reflectance_percent": {"450 nm": 46, "550 nm": 46, "633 nm": 48, "650 nm": 48}, "permittivity_at_633_nm": {"ε1": 3.1, "ε2": 17}, "interband_ε2": {"0.5 eV": 47, "0.75 eV": 38, "1 eV": 30, "1.25 eV": 28, "1.5 eV": 22, "2 eV": 16, "3 eV": 15, "5 eV": 12}, "colour_CIELAB": {"L*": 74, "a*": 1, "b*": 0, "C*": 1}, "sunlight_absorbed_by_an_opaque_piece_percent": 47, "daylight_through_a_10_nm_film_percent": 28, "width_of_hyperbolic_range_eV": null, "absorption_of_a_small_sphere_in_water_um2_per_um3": {"400 to 700 nm": 14, "700 to 1350 nm": 5.8}, "mean_interband_ε2_from_800_to_2500_nm": 32}, "ground_state": {"method": "r²SCAN", "program": "dft", "energy_above_hull_meV_per_atom": 0, "magnetic_order": "antiferromagnetic"}, "notes_on_the_results": {"notes": ["The free electrons' plasma energy is 3.24 eV (3.3 across c and 3.2 along c). The plasmon is given for light polarised across c, where the crystal conducts best. That polarisation's ε₁ first rises through zero at 0.91 eV, but with an ε₂ of 33 that is too damped to count as a plasmon. The lowest zero that is sharp, or has little loss, is the plasmon at 13.84 eV.", "For light polarised across c, the ε₂ of the transitions between bands is already over 1 at 0.3 eV, the lowest energy that is looked at, so no onset is given. A clear window, in which it stays under 1 just above the plasmon, is looked for only where the plasmon lies under 5 eV.", "The absorption of a small sphere of it in water has no strong, clear peak between 0.5 and 5 eV, but rises to 39 μm² per μm³ by 5 eV. The sphere's plasmon needs ε₁ near −3.5 and a small ε₂.", "From 4.27 eV to 5.65 eV, ε₁ is negative for one polarisation and positive for another, and that is the widest of several such stretches. But to count as hyperbolic it has to be larger in size than ε₂ in both, and no such range is 0.05 eV wide. Within that stretch it comes nearest at 5.24 eV, where ε is −2.2 + 14i across c and 2.0 + 12i along c.", "The order of its spins splits polarisations that the structure makes alike, so its contrast between polarisations and any hyperbolic range may owe something to that order, and aren't given as values.", "The remaining notes are on the crystal's structure and ground state.", "In its magnetic order, a distortion strains the crystal by up to 0.2%, which is averaged out in the structure that is given."]}, "run_times": {"this_property": ["r²SCAN single point with independent-particle optics (8 atoms, 512 k-points, 119 bands, k·p interpolation between the k-points, spin-polarised): 69 s on 16 vCPUs (AMD EPYC)."]}}